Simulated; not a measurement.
{"formula": "Ni3Si", "space_group": "P6_3/mmc", "property": "optical response and colour of a metal", "method": {"name": "r²SCAN", "program": "dft", "known_error": "In our tests on 21 metals, its reflectance near 633 nm missed the measured one by 4 percentage points in the median, but by 19 to 28 in copper, TiN and AuAl₂, and in an earlier test by 38 in VN."}, "notes": ["The spectrum is that of independent particles, without local fields or spin–orbit coupling. The free electrons' damping isn't calculated, but taken as 0.1 eV. The transitions between bands are smeared by 0.1 eV, and their lifetimes, which would smooth peaks and dips, are left out.", "A reflectance is a flat surface's at normal incidence, and the colour is that of its mirror reflection in daylight. They and ε are means over polarisations. The film is free-standing and has that mean ε, and the sunlight is AM1.5G. The sphere is far smaller than the wavelength, and a value for a range is a mean over photon energy.", "The lowest plasmon is taken as the first energy at which ε₁ rises through zero with an ε₂ under 2, or under 5 if that zero is sharp. The strongest peak of energy loss can lie far higher. Over 8 eV ε₁ often grazes zero, so the plasmon can be many eV wide, and another zero could have counted. Its energy hasn't been tested against measurement."], "values": {"unscreened_plasma_energy_of_free_electrons_eV": 4.41, "least_unscreened_plasma_energy_over_polarisations_eV": 3.41, "polarisation_of_plasmon_and_onset": "along c", "lowest_plasmon_eV": 19.76, "interband_onset_eV": null, "reflectance_percent": {"450 nm": 57, "550 nm": 57, "633 nm": 65, "650 nm": 66}, "permittivity_at_633_nm": {"ε1": -9.3, "ε2": 20}, "interband_ε2": {"0.5 eV": 65, "0.75 eV": 44, "1 eV": 27, "1.25 eV": 32, "1.5 eV": 35, "2 eV": 19, "3 eV": 8.5, "5 eV": 8.0}, "plasmonic_quality_−ε1/ε2_at_633_nm": 0.46, "colour_CIELAB": {"L*": 81, "a*": 2, "b*": 3, "C*": 3}, "sunlight_absorbed_by_an_opaque_piece_percent": 38, "daylight_through_a_10_nm_film_percent": 25, "width_of_hyperbolic_range_eV": 0.0, "absorption_of_a_small_sphere_in_water_um2_per_um3": {"400 to 700 nm": 20, "700 to 1350 nm": 3.9}, "mean_interband_ε2_from_800_to_2500_nm": 38}, "structure": {"cell": {"a": 4.934, "c": 3.954}, "sites": [["Ni", "6h", 0.8319, 0.6638, 0.25], ["Si", "2c", "1/3", "2/3", 0.25]], "relaxed_in": "r²SCAN", "starting_structure": "a calculated one from the Alexandria database"}, "ground_state": {"method": "r²SCAN", "program": "dft", "energy_above_hull_meV_per_atom": 31, "magnetic_order": "none"}, "notes_on_the_results": {"notes": ["The free electrons' plasma energy is 4.41 eV (3.4 across c and 5.9 along c). The plasmon is given for light polarised along c, where the crystal conducts best. That polarisation's ε₁ first rises through zero at 3.52 eV, but with an ε₂ of 6.3 that is too damped to count as a plasmon. The lowest zero that is sharp, or has little loss, is the plasmon at 19.76 eV.", "Up to 8 eV, the mean ε₂ of the transitions between bands has local peaks of 37 at 1.4 eV and 10 at 5.7 eV. For light polarised along c, the ε₂ of the transitions between bands is already over 1 at 0.3 eV, the lowest energy that is looked at, so no onset is given. A clear window, in which it stays under 1 just above the plasmon, is looked for only where the plasmon lies under 5 eV.", "At 633 nm, depending on the polarisation, it reflects 64% across c and 66% along c, a contrast of 2 points.", "Between 0.5 and 5 eV, a small sphere of it in water absorbs with its most prominent peak at 3.44 eV, where its cross-section for each volume is 50 μm² per μm³ and ε is −1.3 + 6.3i for the polarisation that absorbs most. The sphere's plasmon needs ε₁ near −3.5 and a small ε₂.", "From 5.82 eV to 6.59 eV, ε₁ is negative for one polarisation and positive for another, and that is the widest of several such stretches. But to count as hyperbolic it has to be larger in size than ε₂ in both, and no such range is 0.05 eV wide. Within that stretch it comes nearest at 5.96 eV, where ε is −1.0 + 9.4i across c and 2.6 + 8.3i along c.", "The remaining notes are on the crystal's structure and ground state.", "The crystal lies 31 meV per atom above another structure of this formula, one from the Materials Project in space group Pm-3m."]}, "run_times": {"this_property": ["r²SCAN single point with independent-particle optics (8 atoms, 891 k-points, 59 empty bands): 11 min on 4 vCPUs (AMD EPYC)."]}}